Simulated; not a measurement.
{"title": "A matched pair for the selective deposition of HfO₂: Hf(NMe₂)₄, with IMe as the inhibitor, on Cu(111) and on SiO₂", "precursor": "Hf(NMe₂)₄ [tetrakis(dimethylamido)hafnium]", "inhibitor": "IMe [1,3-dimethylimidazol-2-ylidene]", "co-reactant": "H₂O [water]", "series": ["Selective deposition: Hf(NMe₂)₄ [tetrakis(dimethylamido)hafnium], after each inhibitor, on two surfaces. The first is bare Cu(111), and the second is amorphous SiO₂ with 4.1 OH per nm²"], "method": "Plane-wave PAW DFT, on periodic slabs. Learned potentials quenched any glass and proposed the poses and paths, and r²SCAN+rVV10 refined the lowest, so it gives the structures, bond lengths and charges. The other functionals' energies are single points on those structures, with hybrids only where the slab has a gap. A lower pose or path may exist, and only a few sorts of first reaction were searched. On a layer those were up to three sorts at what is left of the surface, and one attack on the inhibitor.", "known_errors": "Such calculations failed our test of whether they predict a measured selectivity. A kinetic rule, which we fixed beforehand, turned their energies into a call of growth on one surface, on the other, or with no selectivity. It was right for 22 of 50 published cases (44%), where always saying “no selectivity” is right for 25. Of the 25 selective cases it got 6 and had 3 backwards, and it called 9 of the other 25 selective. Where all the functionals agreed it was right for 19 of 38. On 24 further cases it got 11, as does that same guess. This tests the slabs, the energies and that rule together, and says nothing of any one energy's accuracy. The simpler comparisons of rates that are given here weren't tested themselves, and neither they nor the methods' agreement should be read as a forecast of whether or where a film grows. Each surface is one small, ideal patch, which is taken to stay as it is. A rate is that of the most reactive site that was found, however scarce, so a face with few such sites can seem as reactive as one with many. Steps, grain boundaries, dirt, later reactions, the precursor's decomposition in the gas and the growth of nuclei are left out, so a ratio of first steps' rates isn't a film's selectivity. This method's transition states missed our check against measurements: r²SCAN+rVV10 put 18 of 19, mostly of small molecules on silicon and metals, lower against the gas than experiments do, and was off by 0.38 eV on average (76% of their mean size, or 3.7 decades in a rate at 250 °C), and rev-vdW-DF2 by 0.30 eV (59%). A second check judged r²SCAN+rVV10's mean errors by pass marks that we fixed beforehand. Its measurements are mostly of small molecules, and its desorptions mostly of weakly bound ones, near 200 K. The 55 free-energy barriers to desorption from metals were 22% off, mostly too high, which passes, but is no better than guessing one value for all (rev-vdW-DF2 was 30% off, mostly too low, and misses). Without Au and Ag r²SCAN+rVV10's error is 32%, which would miss. The 31 on bare oxides and graphite were 18% off, which passes (rev-vdW-DF2 was 29% off, and misses). The 20 prefactors of desorption were 1.5 decades off, mostly too high, which only just passes, but is no better than guessing one value for all. The 16 free-energy barriers to a first reaction on metals were 26% off, mostly too low, which misses (rev-vdW-DF2 was 26% off, mostly too low, and misses). The 14 free-energy barriers to a layer's decomposition on metals were 51% off, mostly too high, which misses, and is no better than guessing one value for all (rev-vdW-DF2 was 50% off, and misses). The worst was four times too high, in a perfect layer that left its fragments no free site, and 3 more layers gave no value. The 10 chances that a precursor reacts at a collision were 4.2 decades off, too high in 8, which misses, and is no better than guessing one value for all (rev-vdW-DF2 was 4.0 decades off, too high in 8, and misses). About half of those references are our estimates from the dose that saturates a face, whereas the calculation is for its best site. The 12 chances that H₂ or CH₄ reacts at a collision with a metal were 1.6 decades off, too high in 12, which passes (rev-vdW-DF2 was 1.0 decades off, too high in 10, and passes). The 43 full layers' densities were 27% off, which misses. On metals the outcome was right for 42 of 43 molecules that react on heating, and 18 of 27 that leave whole, which misses. Another 5 of its slowest cases hadn't ended. No rate was checked for a precursor of Mo, Ru or Hf, on a native oxide, or for any precursor on a layer. The SiO₂ slab isn't in its lowest form. The values here count from the slab as it was prepared, unless they say otherwise.", "definitions": "Energies are electronic ones, in eV, with no zero-point term. A binding energy, a top and a reaction energy count from the surface and the molecule apart, and are negative where they lie lower. A reaction's top is its highest saddle, or what stands in for one, and its products may lie higher still. Its barrier is that top above the whole molecule's bound state, as it's given. No barrier was searched between that state and the gas or a path's start, so the desorption barrier is taken as the binding's size. A reaction's values are those of the site where its path was followed, and its product may lie lower at another. A table of the fastest reaction's rates takes each method's own fastest at each temperature. But on a layer each reaction's way in from the gas was followed too, and gives the top where it's the harder step. A layer's loss counts from the intact layer, with any co-reactant apart. It's that of one of the better-held molecules, so a weaker one may go sooner, and the last ones later. A method that has no value for it is given r²SCAN+rVV10's in the fates. Those and the uptakes are a freshly dosed layer's, before any co-reactant. A star marks what is bound to the surface, and ·H a molecule or ligand that has taken up a hydrogen.", "rates": {"about": "Rates are by transition-state theory, from each named method's energies on r²SCAN+rVV10's structures, with a value for each temperature. The spread is the range of the methods' logarithms. rev-vdW-DF2 and optB88-vdW are close kin, so their agreement shows little. Gases are ideal, with their translation, rigid rotation, symmetry number and spin. Calculated vibrations are r²SCAN+rVV10's harmonic ones, of the whole molecule and of the surface's light atoms that it engages. A small imaginary one counts as real, and any under 50 cm⁻¹ is raised to that. Estimated vibrations come from a rule of ours, which turns a gas's rigid motions into soft vibrations and is fitted to calculated ones, so their prefactors are only typical ones. On 919 calculated states, most of them outside that fit, it misses the free energy's thermal part by 12% on average (about 13-fold in a rate at 280 °C), and by far more with bulky ligands, so it's shifted to match a like calculated state where there is one. For a bulky precursor that is bonded or reacting on an insulator's layer, that shift instead comes from fits of ours to how tightly its structure is held, made on about 4,000 calculated states. With each face left out in turn, they miss those states' thermal part by 5% on average (about threefold in a rate at 250 °C). They're less sure in the most crowded states, and at a top that is no saddle. On a conductor's layer the same fits are used, and are less sure, since they were made on insulators. They're corrected there by half of their mean miss on the clean face, for that precursor or else for others. Every site is taken to cover 0.2 nm², to match the calculated one, to ignore its neighbours and to trap each molecule that strikes it while it's empty. Desorption follows from that by detailed balance. “At once” marks a constant over kT/h, about 10¹³ s⁻¹, where this theory fails and no spread is given. A reaction's rate is how fast an unreacted site is converted for good, if that were its only reaction. A product can fall back until its by-product leaves, or until a further step uses it up, which is assumed to take a second. Only the time that a site spends unreacted is counted, so a rate can exceed that step's. A layer's group that leaves as a molecule counts as lost only once it's in the gas. An H atom that splits off an arriving molecule on a metal is assumed not to return. The rate includes the wait for a molecule, so it can't exceed the collisions, and methods that all reach that limit may still differ on the barrier. Tunnelling, other conformers and a weakly bound molecule's free gliding are left out, so the spread isn't the whole error. These are single steps on an ideal face, and not rates of growth.", "celsius": [150, 250, 350], "pressures_Pa": {"precursor": 10, "inhibitor": 100, "co-reactant": 100}}, "surfaces": {"Cu(111)": {"is": "bare Cu(111)", "work_function_eV": {"r²SCAN+rVV10": 4.93}}, "SiO₂": {"is": "amorphous SiO₂ with 4.1 OH per nm²", "note": "This is one patch of 1.5 nm² of one glass, whose sites differ from each other and from other patches'. It has strained small rings, and hollows about 5 Å deep.", "slab's_band_edges_from_the_vacuum_eV": {"r²SCAN+rVV10": {"highest_filled": -8.15, "lowest_empty": -1.93}}}}, "precursor_on_the_clean_surfaces": {"Cu(111)": "It isn't given here.", "SiO₂": "It isn't given here."}, "inhibitor_on_the_clean_surfaces": {"Cu(111)": {"cell": "0.88 nm², 64 atoms before the gas, 4×4 k-points and 510 eV", "whole_molecule": {"held_by": "1 bond between its C and the face's Cu", "shortest_distances_Å": {"its C to the face's Cu": 1.98}, "bader_charge_of_the_bound_molecule_e": 0.11, "binding_energy_eV": {"r²SCAN+rVV10": -1.77, "rev-vdW-DF2": -1.48, "optB88-vdW": -1.54, "spread": "0.29 eV (16%)"}, "vibrations": "calculated", "desorption": {"log10_prefactor_per_second_at_250_C": 17.2, "log10_rate_constant_per_second": {"r²SCAN+rVV10": [-2.7, 1.2, 3.7], "rev-vdW-DF2": [0.8, 3.9, 6.1], "optB88-vdW": [0.0, 3.3, 5.5], "spread": [3.5, 2.7, 2.4]}}}, "fastest_reaction_by_r²SCAN+rVV10_at_250_C": {"equation": "IMe → C₅H₇N₂* + H*, by C–H scission", "doubts": ["Some of these results are doubtful; see the notes after them."], "sort": "scission of one of its C–H bonds", "lengths_at_its_top_Å": {"C–H, parting": 1.64}, "bader_charge_of_the_gas's_atoms_at_its_end_e": -0.54, "reaction_energy_eV": {"r²SCAN+rVV10": -1.54, "rev-vdW-DF2": -1.08, "optB88-vdW": -1.08, "spread": "0.46 eV (30%)"}, "vibrations": "calculated", "log10_prefactor_per_second_at_250_C": 12.3, "notes_on_the_results": {"doubts": ["By r²SCAN+rVV10 at 250 °C its H could return within a second, so its rate holds only if that H is carried off."]}}}, "SiO₂": {"cell": "1.45 nm², 101 atoms before the gas, 1×1 k-points and 540 eV", "whole_molecule": "No adsorbed state in which it stays whole is given.", "fastest_reaction_by_r²SCAN+rVV10_at_250_C": {"equation": "O–H* + IMe → O* and (IMe·H)*", "doubts": ["Some of these results are doubtful; see the notes after them."], "sort": "protonation of its carbene by the face's O–H", "bader_charge_of_the_gas's_atoms_at_its_end_e": 0.66, "reaction_energy_eV": {"r²SCAN+rVV10": -2.14, "rev-vdW-DF2": -2.17, "optB88-vdW": -2.38, "HSE06-D3(BJ)": -2.19, "ωB97M-V": -2.01, "spread": "0.37 eV (17%)"}, "vibrations": "calculated", "notes_on_the_results": {"doubts": ["No barrier was found on the path to its product, so its rate is an upper limit."]}}, "notes_on_the_results": {"doubts": ["No bound state of the whole molecule was found, as the poses that DFT relaxed reacted."]}}}, "inhibitor_layers": {"Cu(111)": {"form": "a layer of C₅H₇N₂ from IMe, held by C–Cu bonds (IMe → C₅H₇N₂* + ½ H₂)", "molecules_in_the_cell": 5, "molecules_per_nm2": 3.4, "height_Å": 5.3, "bonds_to_the_face": {"C–Cu": {"for_each_molecule": 2.0, "mean_Å": 1.99}}, "share_of_the_face_hidden_from_above": 0.92, "widest_opening_from_above_Å": 1.2, "widest_opening_with_one_missing_Å": 2.2, "energy_of_adding_the_first_eV": {"r²SCAN+rVV10": -1.26, "rev-vdW-DF2": -0.97, "optB88-vdW": -1.02, "spread": "0.29 eV (23%)"}, "loss_by_H₂O": {"equation": "C₅H₇N₂* + H₂O → IMe + OH*", "doubts": ["Some of these results are doubtful; see the notes after them."], "reaction_energy_with_the_by_product_in_the_gas_eV": {"r²SCAN+rVV10": 0.61, "rev-vdW-DF2": 0.49, "optB88-vdW": 0.54, "spread": "0.12 eV (20%)"}, "vibrations": "calculated", "log10_rate_per_molecule_per_second": {"r²SCAN+rVV10": [-1.8, -1.2, -0.7], "rev-vdW-DF2": [-3.7, -2.7, -2.0], "optB88-vdW": [-3.1, -2.2, -1.6], "spread": [1.9, 1.5, 1.3]}, "notes_on_the_results": {"doubts": ["The layer is crowded, in that its weakest molecule gains 0.6 eV less than a lone one in r²SCAN+rVV10. Any one molecule's loss can relieve that, so a fast loss may only thin the layer."]}}}, "SiO₂": {"form": "a layer of C₅H₉N₂ from IMe, in place of some of the face's H (IMe + H* → C₅H₉N₂*)", "doubts": ["Some of these results are doubtful; see the notes after them."], "molecules_in_the_cell": 1, "molecules_per_nm2": 0.7, "height_Å": 2.6, "share_of_the_face_hidden_from_above": 0.25, "widest_opening_from_above_Å": 9.8, "face's_protons_left_in_the_cell": {"O–H": 5}, "energy_of_adding_the_first_eV": {"r²SCAN+rVV10": -2.24, "rev-vdW-DF2": -2.24, "optB88-vdW": -2.5, "HSE06-D3(BJ)": -2.26, "ωB97M-V": -2.17, "spread": "0.33 eV (15%)"}, "notes_on_the_results": {"doubts": ["The layer that we call full hides 25% of the face, not counting the face's own groups, and has an opening 9.8 Å wide. One more molecule can be added, and only our criterion on its energy stops the layer there."]}}}, "precursor_on_a_full_layer": {"Cu(111)": {"cell": "1.48 nm², with 178 atoms in the slab and its layer, 2×2 k-points and a cutoff of 510 eV", "not_searched": ["No attack on the inhibitor was searched, since none of the usual sorts suits it and this precursor."], "whole_molecule": {"held_by": "no bond or hydrogen bond, going by distances", "shortest_distances_Å": {"its Hf to an inhibitor's H": 3.15}, "height_of_its_Hf_above_the_undisturbed_layer's_highest_heavy_atom_Å": 3.1, "bader_charge_of_the_bound_molecule_e": -0.01, "binding_energy_eV": {"r²SCAN+rVV10": -0.77, "rev-vdW-DF2": -0.61, "optB88-vdW": -0.94, "spread": "0.33 eV (43%)"}, "vibrations": "estimated", "desorption": {"log10_prefactor_per_second_at_250_C": 19.1, "log10_rate_constant_per_second": {"r²SCAN+rVV10": [11.3, 12.8, "at once"], "rev-vdW-DF2": ["at once", "at once", "at once"], "optB88-vdW": [9.3, 11.2, 12.4]}}}, "fastest_reaction_by_r²SCAN+rVV10_at_250_C": {"equation": "Hf(NMe₂)₄ → C₈H₂₃HfN₄* + H*, by C–H scission", "doubts": ["Some of these results are doubtful; see the notes after them."], "sort": "scission of one of its C–H bonds", "lengths_at_its_top_Å": {"C–H, parting": 2.06}, "reaction_energy_eV": {"r²SCAN+rVV10": 0.41, "rev-vdW-DF2": 0.62, "optB88-vdW": 0.36, "spread": "0.26 eV (63%)"}, "vibrations": "estimated", "log10_prefactor_per_second_at_250_C": 11.1, "notes_on_the_results": {"doubts": ["By r²SCAN+rVV10 at 250 °C its H could return within a second, so its rate holds only if that H is carried off.", "Its product has a HfC₈H₂₃N₄ with no bond to the face or the layer. Whether that would stay wasn't calculated.", "The search moved inhibitors by up to 2.1 Å across the face, and the energies include that. No barrier to those moves was calculated, so the layer may block more than this shows.", "The single point of the reaction's top lies 0.07 eV below the run that made its structure, so the two are probably in different electronic states."]}}}, "SiO₂": {"note": "These take the layer as given, though r²SCAN+rVV10 doesn't show it to stay at 350 °C.", "cell": "1.45 nm², with 116 atoms in the slab and its layer, 1×1 k-points and a cutoff of 540 eV", "doubts": ["Some of these results are doubtful; see the notes after them."], "not_searched": ["No attack on the inhibitor was searched, since none of the usual sorts suits it and this precursor."], "whole_molecule": {"held_by": "bonding of its Hf to the face's O and hydrogen bonding of its N to the face's H", "shortest_distances_Å": {"its N to the face's H": 1.58, "its Hf to the face's O": 2.26}, "height_of_its_Hf_above_the_undisturbed_layer's_highest_heavy_atom_Å": 0.9, "bader_charge_of_the_bound_molecule_e": 0.06, "binding_energy_eV": {"r²SCAN+rVV10": -1.41, "rev-vdW-DF2": -1.14, "optB88-vdW": -1.47, "HSE06-D3(BJ)": -1.32, "ωB97M-V": -1.47, "spread": "0.33 eV (23%)"}, "vibrations": "estimated", "desorption": {"log10_prefactor_per_second_at_250_C": 21.7, "log10_rate_constant_per_second": {"r²SCAN+rVV10": [6.0, 9.1, 11.1], "rev-vdW-DF2": [9.4, 11.7, "at once"], "optB88-vdW": [5.3, 8.5, 10.6], "HSE06-D3(BJ)": [7.2, 10.0, 11.8], "ωB97M-V": [5.4, 8.5, 10.6], "spread": [4.1, 3.2, null]}}}, "notes_on_the_results": {"doubts": ["A proton of the surface has already moved in the bound state, from which no path was searched, so a barrier from it is an upper limit, and a rate that waits on it a lower one.", "Other bonds changed too, or an inhibitor was pushed up, and the energies include that."]}}}, "precursor_on_a_layer_with_one_molecule_missing": {"Cu(111)": {"cell": "1.48 nm², with 164 atoms in the slab and its layer, 2×2 k-points and a cutoff of 510 eV", "not_searched": ["No attack on the inhibitor was searched, since none of the usual sorts suits it and this precursor."], "whole_molecule": {"held_by": "no bond or hydrogen bond, going by distances", "shortest_distances_Å": {"its H to an inhibitor's H": 2.04}, "height_of_its_Hf_above_the_undisturbed_layer's_highest_heavy_atom_Å": 1.6, "bader_charge_of_the_bound_molecule_e": -0.04, "binding_energy_eV": {"r²SCAN+rVV10": -1.08, "rev-vdW-DF2": -0.84, "optB88-vdW": -1.21, "spread": "0.37 eV (34%)"}, "vibrations": "estimated", "desorption": {"log10_prefactor_per_second_at_250_C": 19.1, "log10_rate_constant_per_second": {"r²SCAN+rVV10": [7.5, 9.8, 11.2], "rev-vdW-DF2": [10.4, 12.1, "at once"], "optB88-vdW": [6.0, 8.5, 10.2], "spread": [4.4, 3.6, null]}}}, "other_reactions": [{"equation": "Hf(NMe₂)₄ → Hf(NMe₂)₃* + NMe₂*", "doubts": ["Some of these results are doubtful; see the notes after them."], "r²SCAN+rVV10": {"reaction_energy_eV": 1.29}, "notes_on_the_results": {"doubts": ["At 250 °C its product mostly falls back.", "The search moved inhibitors by up to 2.4 Å across the face, and the energies include that. No barrier to those moves was calculated, so the layer may block more than this shows."]}}]}, "SiO₂": "The cell holds one molecule, so this is the clean surface."}, "comparison": {"about": "These are calculated steps on ideal slabs, and no forecast of whether or where a film grows, even where the methods agree. A rule that we built on such steps called 22 of 50 published cases of selective deposition rightly (44%), where always saying “no selectivity” gets 25. What follows comes from the same states as the rates above. The precursor's uptake is how often an empty site gains it for at least a second. Where the bound molecule stays that long, every collision is assumed to count, less any that a calculated saddle before that state turns back. Otherwise it's the collisions times the chance of its likeliest reaction that leaves its central atom there. It has a range where a product can fall back or carry that atom off, or where the whole molecule, if it ignored its neighbours, would fill most sites but leaves within a second, as the further step that uses that state up takes a second or no time. Where r²SCAN+rVV10 has a by-product leave within that second, its calculated exit is the further step, and gives no range. By our own criterion the inhibitor stays where a lone molecule takes the layer's form within 100 s at 100 Pa, and then can't return to the gas within a second. A form that loses an H to a metal, or an acidic one to a bare metallic nitride's N or a metal's adsorbed O (whose hop to the metal is assumed), stays instead unless it's over 0.2 eV uphill in free energy, with that H adsorbed or gone as H₂ at 0.1 Pa, and always where we lack the H's energy. The layer is then taken to be complete, unless heat removes one of its molecules, or takes one over the top of a scission on a metal (other than a β hydrogen's), within a second, which may only thin it, and the precursor then has no rate. Nor has it where a form that wouldn't last crosses such a top, or loses one of two fragments other than H, sooner than it returns to the gas. Otherwise, where no form stays the surface is taken to be clean, though a few molecules may still break there, and where only another form does, whose layer wasn't calculated, the precursor has no rate. A layer is full by our own cut-off on what a further molecule gains, and a missing molecule's site is as it was before the inhibitor came. Further bonds, cross-links and reactions of a molecule's leftover ligands are left out, and only a few sorts of loss were searched. A form that has given off a by-product is assumed not to return, though on a hydroxylated oxide it might, by taking a neighbouring OH's proton.", "the_inhibitor's_fate": {"Cu(111)": {"note": "These leave out its decomposition, which has no calculated rate.", "r²SCAN+rVV10": ["stays unless it decomposes", "stays unless it decomposes", "stays unless it decomposes"], "rev-vdW-DF2": ["stays but may not fill its layer", "stays but may not fill its layer", "stays but may not fill its layer"], "optB88-vdW": ["stays unless it decomposes", "stays but may not fill its layer", "stays but may not fill its layer"]}, "SiO₂": {"note": "These leave out its decomposition, which has no calculated rate.", "r²SCAN+rVV10": ["stays", "stays", "doesn't stay"], "rev-vdW-DF2": ["stays", "stays", "doesn't stay"], "optB88-vdW": ["stays", "stays", "stays"], "HSE06-D3(BJ)": ["stays", "stays", "doesn't stay"], "ωB97M-V": ["stays", "stays", "doesn't stay"]}}, "at_250_C": {"the inhibitor": "By r²SCAN+rVV10, on Cu(111) the inhibitor stays unless it decomposes, and on SiO₂ it stays. On Cu(111) the layer's form lasts only if the H that it loses is carried off. On Cu(111) H₂O removes a better-held molecule of the layer in about 10^1 s (C₅H₇N₂* + H₂O → IMe + OH*, +0.6 eV), which may only thin it, as it's crowded. What that leaves can differ from the calculated gap. On Cu(111) no rate is given for the layer's loss by heat. On SiO₂ one more molecule would still lower the free energy, by about 0.2 eV, so a real layer may be denser, and may block better. On SiO₂ the layer that we call full hides only 25% of the face, not counting any groups of the face's own. On SiO₂ no rate is given for the layer's loss by heat or H₂O."}}, "run_times": {"about": "Measured hours of all the calculations that this pair draws on, most of which other records share. A card is a GPU.", "programs": ["dft", "dft", "PET-MAD-S 1.6.0", "dft-python", "simple-dftd3 1.7"], "r²SCAN+rVV10": {"core_hours": 1473.09}, "rev-vdW-DF2": {"core_hours": 157.09}, "optB88-vdW": {"core_hours": 143.44}, "HSE06-D3(BJ)": {"core_hours": 12.13, "card_hours": 0.02}, "ωB97M-V": {"core_hours": 36.1, "card_hours": 0.05}, "searches, and other runs": {"core_hours": 330.76, "card_hours": 0.16}}}